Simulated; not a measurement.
{"formula": "Hf3ZrV8", "space_group": "P3m1", "property": "Bader charges", "method": {"name": "r²SCAN, with Bader's analysis of the density", "program": "our DFT code", "known_error": "In our tests on over 100 crystals, our DFT code's and VASP's mean charges of an element differed by 0.01 e in the median, and by about 0.3 e at most, in perchlorates, where our DFT code's match a calculation with all the electrons."}, "notes": ["Sites are numbered by element in the order of the structure's list, and are given only where an element's atoms differ by 0.05 e or more.", "A Bader charge is not an oxidation state: in a salt it's usually smaller, and in an alloy it also counts how the atoms share the space.", "Our own script averages the atoms' charges, and gives any maximum of the density on a bond between two like atoms of a non-metal or metalloid to those atoms.", "Electrons between the atoms, as in an electride, count as an atom's unless the density has a maximum there.", "The values leave out spin–orbit coupling.", "The remaining notes are on the crystal's structure and ground state.", "r²SCAN can give a metal moments that are too large, or that the real one lacks, and can choose the wrong order."], "values": {"mean_charges_e": {"Hf": 0.93, "Zr": 1.02, "V": -0.48}, "charges_of_unlike_sites_e": {"Hf1": 0.9, "Hf2": 0.96, "Hf3": 0.95, "V1": -0.42, "V2": -0.45, "V3": -0.49, "V4": -0.5}, "mean_basin_volumes_Å3": {"Hf": 16.9, "Zr": 16.3, "V": 16.7}}, "structure": {"cell": {"a": 5.183, "c": 8.622}, "sites": [["Hf", "1a", 0, 0, 0], ["Hf", "1a", 0, 0, 0.3702], ["Hf", "1b", "1/3", "2/3", 0.4984], ["Zr", "1b", "1/3", "2/3", 0.8698], ["V", "1c", "2/3", "1/3", 0.4341], ["V", "1c", "2/3", "1/3", 0.9349], ["V", "3d", 0.4986, 0.5014, 0.1864], ["V", "3d", 0.8349, 0.1651, 0.683]], "relaxed_in": "r²SCAN", "starting_structure": "a calculated one from the Alexandria database"}, "ground_state": {"method": "r²SCAN", "program": "our DFT code", "energy_above_hull_meV_per_atom": 34, "magnetic_order": "ferrimagnetic"}, "run_times": {"this_property": ["Our DFT code, r²SCAN single point with Bader charges (12 atoms, 450 k-points, spin-polarised): 79 s on 16 vCPUs (AMD EPYC)."]}}